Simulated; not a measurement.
{"material": "amorphous Si₈₄Al₁₆ oxide", "family": "silicate glasses and oxynitrides", "design": {"base": "Si", "second": "Al", "second_percent": 16, "third": null, "third_percent": 0, "fourth": null, "fourth_percent": 0, "nitrogen": 0}, "nominal_atomic_percent": {"Al": 5.48, "O": 65.75, "Si": 28.77}, "method": "One cell of this glass, which learned potentials quenched from the melt and DFT then relaxed. One cell's values scatter about the glass's. Springs kept the hot anions from pairing. So fast a quench leaves more disorder than a real glass has, and the composition may really crystallise or unmix. VASP then calculated the cells in r²SCAN+rVV10 at one k-point, without spin. A cell counts as relaxed if no force is over 0.15 eV/Å. A learned potential proposes how the ions follow a strain or a field, and directions in which it slides are pinned. That can leave one cell's modulus a fifth too high. The moduli are Voigt's averages, an upper bound. Neighbours are counted within 1.32 times the cation's usual distance to its three nearest anions, and their means are over the cations. The mean bond length averages each kind of bond's median. The formation energy is from the elements' crystals and molecules, whose runs had their own cutoff and k-meshes, with no correction. The electrons' responses are plain r²SCAN's. The spectrum is of independent electrons on a finer mesh, with the empty bands raised by HSE06's shift. Tauc's line is fitted where α is 30,000 to 200,000 per cm, and no gap is given where it ends well below the cells' lowest transitions. The index is at 633 nm, from ε∞ in a finite field, with that spectrum's dispersion.", "check_against_measurements": {"summary": "Against measurements on dense films and bulk glasses of oxides and oxynitrides, this method's mean error, and its root-mean-square error in a change, were: density 1% low and 5% (45 cases); Young's modulus 18% low and 21% (29 cases); index 1% high and 3% (34 cases); dielectric constant κ 3% low and 37% (76 cases); Tauc gap 13% low and 23% (31 cases, and 1 with no value). Over amorphous materials of all sorts, they were 1% high and 2% for 50 bond lengths, and 1% high and 13% for 53 coordination numbers. No formation energy or thermal conductivity was compared.", "properties": {"density": {"bar": "met", "least_change_taken_as_resolved": "12%"}, "Young's modulus": {"bar": "missed, with an error in a change of 21% (23% among films), against a bar of 11% and 64% for predicting no change", "least_change_taken_as_resolved": "26%"}, "refractive index": {"bar": "missed, with an error in a change of 4.1% among films, against a bar of 3.5% and 19% for predicting no change", "least_change_taken_as_resolved": "7%"}, "dielectric constant κ": {"bar": "missed, with an error in a change of 37% (45% among films), against a bar of 15% and 90% for predicting no change", "least_change_taken_as_resolved": "57%"}, "Tauc gap": {"bar": "missed, with an error in a change of 23%, against a bar of 9% and 39% for predicting no change", "least_change_taken_as_resolved": "26%"}, "mean bond length": {"bar": "missed, with an error in a change of 2.7% among films, against a bar of 2% and 22% for predicting no change", "least_change_taken_as_resolved": "4%"}, "mean coordination number": {"bar": "missed, with an error in a change of 13% (15% among films), against a bar of 10% and 69% for predicting no change", "least_change_taken_as_resolved": "17%"}}}, "atoms_in_the_cell": {"Al": 6, "O": 67, "Si": 29}, "density_g_per_cm3": 2.34, "youngs_modulus_gpa": 70.576, "mean_coordination": 4.029, "mean_bond_length_angstrom": 1.641, "formation_energy_ev_per_atom": -2.988, "static_dielectric_constant": 4.357, "refractive_index": 1.492, "tauc_gap_ev": 7.158, "bulk_modulus_gpa": 44.036, "shear_modulus_gpa": 28.622, "electronic_dielectric_constant": 2.203, "hse06_gap_between_levels_at_gamma_ev": 6.117, "failures": [], "structure_from_the_learned_potential": {"cubic_cell_side_angstrom": 11.353, "positions_angstrom": {"Al": [[6.391, 5.418, 1.502], [3.877, 10.055, 0.44], [7.468, 7.419, 3.749], [6.296, 10.397, 10.156], [8.919, 8.576, 10.67], [9.102, 9.917, 2.751]], "O": [[8.839, 10.513, 4.38], [5.729, 11.12, 3.292], [2.077, 10.741, 9.722], [1.12, 4.185, 0.343], [10.535, 0.945, 5.293], [6.532, 6.27, 2.926], [4.917, 8.592, 3.501], [1.551, 10.999, 2.94], [6.627, 7.743, 5.241], [2.942, 8.277, 8.857], [10.76, 9.393, 2.734], [4.342, 6.335, 5.051], [7.897, 4.951, 0.912], [2.646, 8.859, 0.398], [1.497, 1.986, 1.742], [5.423, 9.642, 1.127], [3.79, 11.226, 5.12], [0.824, 9.526, 4.972], [9.171, 7.206, 3.93], [7.897, 2.192, 1.303], [9.504, 2.547, 3.453], [8.376, 4.01, 8.051], [9.689, 3.282, 5.956], [11.094, 5.514, 4.726], [5.322, 7.283, 8.827], [4.939, 4.621, 0.883], [1.846, 8.354, 2.867], [3.371, 5.983, 7.517], [9.243, 7.063, 11.317], [3.571, 1.413, 3.129], [3.627, 10.59, 7.662], [10.078, 10.142, 6.686], [9.512, 4.631, 10.355], [0.549, 3.065, 4.501], [8.225, 0.62, 6.584], [6.494, 0.492, 11.131], [4.52, 10.043, 10.079], [1.373, 4.974, 2.826], [7.162, 8.587, 10.168], [0.592, 9.192, 7.696], [1.047, 1.844, 10.465], [6.927, 11.011, 8.677], [5.491, 1.969, 4.747], [5.699, 6.806, 0.083], [0.995, 6.81, 0.889], [11.17, 0.162, 8.781], [9.027, 9.759, 0.629], [10.63, 7.603, 6.092], [6.007, 1.842, 7.285], [3.454, 6.651, 1.49], [9.008, 0.827, 10.73], [7.261, 5.749, 9.619], [4.231, 8.707, 6.012], [2.243, 4.857, 5.383], [10.401, 5.246, 1.512], [11.331, 10.996, 11.33], [4.534, 3.936, 6.313], [9.57, 0.339, 1.948], [5.953, 10.701, 6.332], [10.501, 2.51, 0.935], [3.172, 0.18, 0.885], [3.504, 5.997, 10.192], [7.397, 2.958, 10.177], [7.085, 3.763, 5.784], [7.444, 9.053, 2.773], [9.764, 9.299, 9.331], [8.835, 5.723, 6.086]], "Si": [[5.87, 9.62, 2.67], [2.448, 0.765, 2.172], [7.6, 1.647, 11.122], [9.782, 11.17, 0.364], [5.061, 7.787, 4.943], [9.324, 11.286, 5.649], [10.434, 2.482, 4.797], [4.243, 5.932, 0.288], [6.423, 7.082, 9.985], [3.237, 9.854, 9.026], [11.346, 8.995, 6.199], [5.751, 2.893, 6.048], [0.721, 2.633, 0.507], [1.025, 4.621, 4.365], [9.903, 6.495, 5.148], [8.474, 4.202, 6.469], [2.23, 7.721, 1.42], [0.653, 5.326, 1.415], [9.282, 5.518, 0.376], [9.356, 2.018, 1.961], [0.877, 9.583, 3.314], [4.393, 10.282, 6.275], [10.688, 10.06, 8.313], [6.762, 0.385, 7.277], [0.806, 0.301, 10.08], [3.742, 6.862, 8.812], [3.65, 5.282, 6.06], [4.683, 0.751, 4.071], [8.112, 4.318, 9.595]]}}, "structure_relaxed_by_dft": {"cubic_cell_side_angstrom": 11.327, "positions_angstrom": {"Al": [[6.371, 5.374, 1.52], [3.869, 10.043, 0.419], [7.457, 7.405, 3.736], [6.274, 10.37, 10.145], [8.89, 8.556, 10.661], [9.086, 9.88, 2.738]], "O": [[8.807, 10.461, 4.369], [5.726, 11.093, 3.266], [2.057, 10.712, 9.699], [1.114, 4.195, 0.33], [10.513, 0.924, 5.269], [6.519, 6.245, 2.933], [4.897, 8.569, 3.476], [1.573, 10.986, 2.933], [6.614, 7.743, 5.223], [2.918, 8.256, 8.83], [10.751, 9.383, 2.729], [4.344, 6.31, 5.041], [7.877, 4.922, 0.92], [2.646, 8.843, 0.396], [1.478, 1.991, 1.73], [5.414, 9.617, 1.098], [3.788, 11.21, 5.085], [0.843, 9.52, 4.97], [9.16, 7.208, 3.913], [7.861, 2.189, 1.315], [9.476, 2.556, 3.457], [8.369, 4.0, 8.041], [9.691, 3.269, 5.96], [11.062, 5.486, 4.688], [5.302, 7.273, 8.816], [4.925, 4.586, 0.893], [1.858, 8.336, 2.875], [3.368, 5.961, 7.502], [9.217, 7.048, 11.317], [3.584, 1.437, 3.094], [3.586, 10.577, 7.624], [10.054, 10.103, 6.67], [9.501, 4.622, 10.346], [0.564, 3.044, 4.486], [8.207, 0.615, 6.566], [6.445, 0.498, 11.116], [4.504, 10.018, 10.035], [1.394, 4.964, 2.815], [7.137, 8.574, 10.162], [0.597, 9.166, 7.694], [1.029, 1.855, 10.426], [6.926, 10.988, 8.676], [5.507, 1.963, 4.724], [5.689, 6.772, 0.096], [0.983, 6.811, 0.891], [11.124, 0.169, 8.752], [9.003, 9.737, 0.647], [10.635, 7.575, 6.071], [5.994, 1.836, 7.272], [3.442, 6.626, 1.495], [8.966, 0.824, 10.713], [7.25, 5.743, 9.594], [4.206, 8.688, 5.983], [2.232, 4.853, 5.377], [10.378, 5.234, 1.538], [11.3, 10.979, 11.307], [4.528, 3.916, 6.294], [9.546, 0.347, 1.955], [5.933, 10.667, 6.333], [10.463, 2.52, 0.929], [3.165, 0.192, 0.86], [3.491, 5.982, 10.176], [7.367, 2.96, 10.164], [7.084, 3.755, 5.769], [7.427, 9.021, 2.75], [9.738, 9.263, 9.32], [8.822, 5.713, 6.066]], "Si": [[5.858, 9.59, 2.644], [2.45, 0.784, 2.151], [7.557, 1.649, 11.108], [9.753, 11.151, 0.375], [5.045, 7.768, 4.922], [9.299, 11.243, 5.63], [10.421, 2.467, 4.791], [4.231, 5.901, 0.297], [6.408, 7.069, 9.971], [3.214, 9.837, 8.992], [0.012, 8.972, 6.189], [5.751, 2.882, 6.031], [0.706, 2.644, 0.494], [1.029, 4.601, 4.346], [9.891, 6.481, 5.125], [8.472, 4.191, 6.46], [2.228, 7.708, 1.423], [0.654, 5.324, 1.416], [9.263, 5.501, 0.396], [9.325, 2.024, 1.966], [0.893, 9.574, 3.311], [4.37, 10.264, 6.249], [10.656, 10.029, 8.299], [6.752, 0.378, 7.272], [0.793, 0.309, 10.049], [3.723, 6.845, 8.795], [3.645, 5.262, 6.047], [4.685, 0.76, 4.039], [8.098, 4.311, 9.582]]}}, "run_times": ["melt and quench on the learned potential PET-MAD-S 1.6 (with VASP's single points, to correct its pressure), 3 runs (97 to 102 atoms): 5,120 to 5,776 s each on 4 vCPUs (AMD EPYC).", "r²SCAN+rVV10 relaxation in VASP, 6 runs (97 to 102 atoms): 259 to 537 s each on 16 vCPUs (AMD EPYC).", "r²SCAN response to a field in VASP, 4 runs (97 to 102 atoms): 745 to 1,587 s each on 16 vCPUs (AMD EPYC, Intel Xeon).", "r²SCAN+rVV10 force constants in VASP, 4 runs (97 to 102 atoms): 397 to 521 s each on 16 vCPUs (AMD EPYC).", "r²SCAN+rVV10 elastic constants in VASP, 6 runs (97 to 102 atoms): 585 to 1,030 s each on 16 vCPUs (AMD EPYC, Intel Xeon).", "HSE06 levels in VASP, 4 runs (97 to 102 atoms): 81 to 176 s each on 16 vCPUs (AMD EPYC, Intel Xeon).", "r²SCAN optical spectrum in VASP, 4 runs (97 to 102 atoms): 371 to 447 s each on 16 vCPUs (AMD EPYC, Intel Xeon).", "melt and quench on the learned potential PET-MAD-S 1.6, 3 runs (102 atoms): 3,906 to 7,763 s each on 4 vCPUs (AMD EPYC, Intel Xeon).", "r²SCAN response to a field in VASP (again, by damped steps, as the Born charges had missed their sum rule), 3 runs (97 to 102 atoms): 1,373 to 1,522 s each on 16 vCPUs (AMD EPYC)."]}